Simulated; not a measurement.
{"formula": "NbN", "space_group": "Fm-3m", "property": "the elastic constants, and the bulk, shear and Young's moduli", "method": {"name": "small strains, starting from the crystal as relaxed in vdW-DF3-opt2", "program": "VASP 6.6.1", "run_in": "vdW-DF3-opt2", "as_run": ["VASP strained the relaxed crystal, in vdW-DF3-opt2."], "in_general": "The cell is strained slightly along each independent direction, its atoms are relaxed, and the elastic constants are read from the stresses, in the ground state's own method and magnetic order. The moduli are Hill's means for a dense polycrystal at 0 K. They say how a perfect crystal gives at first, and nothing of when it yields or breaks. Our DFT code, VASP or ABINIT gives the forces and stresses, and our own scripts fit the constants to them. Outside our DFT code they also relax the atoms, and they correct VASP's stress for its cutoff."}, "notes": ["VASP strained the relaxed crystal, in vdW-DF3-opt2."], "caution": "Some of these results are doubtful; see the notes after them.", "structure": {"cell": {"a": 4.403}, "sites": [["Nb", "4a", 0, 0, 0], ["N", "4b", 0.5, 0.5, 0.5]], "relaxed_in": "vdW-DF3-opt2", "starting_structure": "a measured one from the Crystallography Open Database"}, "values": {"bulk_modulus_in_GPa": 323, "shear_modulus_in_GPa": 134, "Young's_modulus_in_GPa": 353}, "notes_on_the_results": {"notes": ["Elastic constants in GPa (atoms relaxed under strains of about 2%): C₁₁ = 714, C₁₂ = 128, C₄₄ = 74.4.", "A polycrystal, by Hill's mean: bulk modulus 323 GPa, shear modulus 134 GPa, Young's modulus 353 GPa, Poisson's ratio 0.32. The crystal is so anisotropic that the mean is only a rough guide, since Reuss's and Voigt's bounds put the shear modulus between 106 and 162 GPa."]}, "run_times": {"this_calculation": ["The learned potential PET-OMat, finite-difference Hessian to precondition DFT's relaxation, 2 runs (2 atoms): 1 s each on 4 vCPUs (AMD EPYC).", "VASP, vdW-DF3-opt2 relaxation in a fixed cell for the elastic constants, 2 runs (2 atoms, 26×26×26 k-mesh, 1 step): 1.8 to 2.3 min each on 16 vCPUs.", "Together these used 65 vCPU-minutes."]}}